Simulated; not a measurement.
{"formula": "Na3TlRh2O6", "space_group": "C2/m", "property": "effective masses", "method": {"name": "r²SCAN without spin–orbit coupling or phonons, as the bare bands' conductivity masses, averaged over each edge's carriers at 300 K", "program": "The DFT code and BoltzTraP2 26.3.1"}, "notes": ["A carrier's mass is the harmonic mean over directions.", "The distance to the next band is the least at one k-point, among the states within 0.1 eV of the edge.", "Spin–orbit coupling on its heavy atoms can change the masses markedly.", "Coordinates of k are in the reciprocal axes of the conventional cell.", "The remaining notes are on the crystal's structure and ground state.", "In our tests on compounds of Rh, Ir, Pd, Pt or Au with oxygen or a halogen, the gap in r²SCAN was typically 30 to 50% narrower than HSE06's, which may itself be too wide."], "caution": "Some of these results are doubtful; see the notes after them.", "structure": {"cell": {"a": 5.553, "b": 9.625, "c": 5.558, "beta": 109.6}, "sites": [["Na", "2a", 0, 0, 0], ["Na", "4g", 0, 0.3326, 0], ["Tl", "2d", 0, 0.5, 0.5], ["Rh", "4h", 0, 0.1668, 0.5], ["O", "4i", 0.2106, 0, 0.7093], ["O", "8j", 0.2485, 0.3202, 0.7065]], "relaxed_in": "r²SCAN", "starting_structure": "a calculated one from the Alexandria database"}, "values": {"electron_mass_mₑ": 0.55, "electron_masses_by_direction_mₑ": {"at 3° from the normal to the ab plane": 0.58, "across that direction": 0.53}, "electron_density_of_states_mass_mₑ": 0.53, "effective_density_of_conduction_states_at_300_K_per_cm3": 9.7e+18, "conduction_bottom_at": "Γ", "distance_to_the_next_conduction_band_eV": 0.74, "hole_mass_mₑ": 3.7, "hole_masses_by_direction_mₑ": {"at 2° from a": 2.5, "along b": 3.0, "at 2° from the normal to the ab plane": 13}, "hole_density_of_states_mass_mₑ": 6.8, "effective_density_of_valence_states_at_300_K_per_cm3": 4.4e+20, "valence_top_at": "zone-boundary point k = (0, 1, 0)", "distance_to_the_next_valence_band_eV": 0.02}, "ground_state": {"method": "r²SCAN", "program": "dft", "energy_above_hull_meV_per_atom": 16, "magnetic_order": "none"}, "notes_on_the_results": {"notes": ["The gap of these bands, 1.57 eV, is well under HSE06's with spin–orbit coupling, 2.68, but HSE06 can overstate the gaps of such compounds, so either may be the nearer."], "on_the_method": {"known_error": "We have no test on bands as narrow as its holes', whose masses depend strongly on the functional, and whose real carriers often hop as small polarons."}}, "run_times": {"this_property": ["r²SCAN single point with band energies, 5 runs (12 atoms, 4×4×4 k-mesh): from 10 s (bands at 125 k-points) to 26 s (bands at 302 k-points) on 16 vCPUs (Intel Xeon), summing to 88 s.", "BoltzTraP2, band interpolation and Boltzmann transport (12 atoms, 5 bands, 595 irreducible k-points): 15 s on 4 vCPUs (Intel Xeon).", "Together these used 24 vCPU-minutes."]}}